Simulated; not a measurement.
{"formula": "HfMo3Fe8", "space_group": "P3m1", "property": "Bader charges", "method": {"name": "r²SCAN, with Bader's analysis of the density", "program": "our DFT code", "known_error": "In our tests on over 100 crystals, our DFT code's and VASP's mean charges of an element differed by 0.01 e in the median, and by about 0.3 e at most, in perchlorates, where our DFT code's match a calculation with all the electrons."}, "notes": ["Sites are numbered by element in the order of the structure's list, and are given only where an element's atoms differ by 0.05 e or more.", "A Bader charge is not an oxidation state: in a salt it's usually smaller, and in an alloy it also counts how the atoms share the space.", "Our own script averages the atoms' charges, and gives any maximum of the density on a bond between two like atoms of a non-metal or metalloid to those atoms.", "Electrons between the atoms, as in an electride, count as an atom's unless the density has a maximum there.", "The values leave out spin–orbit coupling.", "The remaining notes are on the crystal's structure and ground state.", "r²SCAN puts the magnetic metals Cr, Fe and Co too low in energy beside many of their compounds, so one that has been made can seem unstable, most of all where that element is among its competing phases.", "r²SCAN can give a metal moments that are too large, or that the real one lacks, and can choose the wrong order."], "structure": {"cell": {"a": 4.851, "c": 7.912}, "sites": [["Hf", "1a", 0, 0, 0], ["Mo", "1a", 0, 0, 0.3883], ["Mo", "1b", "1/3", "2/3", 0.4979], ["Mo", "1b", "1/3", "2/3", 0.8686], ["Fe", "1c", "2/3", "1/3", 0.4374], ["Fe", "1c", "2/3", "1/3", 0.9363], ["Fe", "3d", 0.4976, 0.5024, 0.1911], ["Fe", "3d", 0.8353, 0.1647, 0.6854]], "relaxed_in": "r²SCAN", "starting_structure": "a calculated one from the Alexandria database"}, "values": {"mean_charges_e": {"Hf": 1.5, "Mo": 0.19, "Fe": -0.26}, "charges_of_unlike_sites_e": {"Mo1": 0.23, "Mo2": 0.3, "Mo3": 0.05, "Fe1": -0.17, "Fe2": -0.38, "Fe3": -0.3, "Fe4": -0.21}, "mean_basin_volumes_Å3": {"Hf": 13.1, "Mo": 16.4, "Fe": 12.4}}, "ground_state": {"method": "r²SCAN", "program": "our DFT code", "energy_above_hull_meV_per_atom": 126, "magnetic_order": "ferromagnetic"}, "run_times": {"this_property": ["Our DFT code, r²SCAN single point with Bader charges (12 atoms, 800 k-points, spin-polarised): 67 s on 16 vCPUs (AMD EPYC)."]}}